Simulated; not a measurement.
{"formula": "C10H17NO", "space_group": "P-1", "property": "orbital make-up of the electronic states", "method": {"name": "r²SCAN+rVV10, with Löwdin's projections of the states", "program": "our DFT code", "known_error": "In our tests on 61 crystals, our DFT code and VASP agreed within 0.05 eV on a centre and 1 point on a share nine times in ten, but another choice of orbitals often changes a share by 10 to 60% of itself, and typically moves a centre by 0.1 eV, or by 0.3 for an early metal's d and 0.7 for a metal's p."}, "notes": ["Our DFT code projects the states on free atoms' orbitals, made orthogonal by Löwdin's method, and our own script averages over energy, so counts and shares are approximate.", "A shell's centre is the mean energy of the middle 80% of its filled states, over all its element's atoms, and its marks are the means around their 10% and 90% points. Its count includes its share of the bonds, so a formally empty shell has one too.", "What a shell has below the lowest energy that is counted, as in the 2s bands of N, O and F, is left out, so its count can be short.", "Energies are from the valence-band top, and states are counted down to −12 eV. A shell may have gaps between its marks, so its centre is a mean and needn't be a level. Weight in a distant band can pull a mark far out, and the centre too.", "The shares of the highest filled and the lowest empty state are means over any states that are degenerate with them. Those within 0.3 eV can differ, since a flatter band nearby can outweigh that state.", "The rest of the states lies in shells that aren't named, such as most elements' outer s, or in no orbital, as between the atoms.", "The remaining notes are on the crystal's structure and ground state.", "In a crystal of molecules, the gap in r²SCAN+rVV10 was typically 35 to 45% narrower than by G₀W₀ in our tests."], "structure": {"cell": {"a": 7.562, "b": 7.456, "c": 8.779, "alpha": 80.22, "beta": 75.27, "gamma": 70.3}, "sites": [["C", "2i", 0.0031, 0.0662, 0.2604], ["C", "2i", 0.0492, 0.3879, 0.2562], ["C", "2i", 0.1364, 0.5468, 0.6645], ["C", "2i", 0.1364, 0.1905, 0.193], ["C", "2i", 0.1681, 0.2096, 0.0118], ["C", "2i", 0.1667, 0.5138, 0.2302], ["C", "2i", 0.2068, 0.8258, 0.7381], ["C", "2i", 0.2325, 0.3535, 0.6037], ["C", "2i", 0.2736, 0.6609, 0.6356], ["C", "2i", 0.3291, 0.0833, 0.2418], ["H", "2i", 0.0185, 0.0093, 0.3817], ["H", "2i", 0.0311, 0.2633, 0.9743], ["H", "2i", 0.0543, 0.9431, 0.1906], ["H", "2i", 0.1369, 0.2749, 0.5982], ["H", "2i", 0.1185, 0.6335, 0.3023], ["H", "2i", 0.2269, 0.7702, 0.8585], ["H", "2i", 0.247, 0.0695, 0.9678], ["H", "2i", 0.2489, 0.3084, 0.9559], ["H", "2i", 0.2951, 0.9212, 0.694], ["H", "2i", 0.2976, 0.7137, 0.5093], ["H", "2i", 0.332, 0.2649, 0.6785], ["H", "2i", 0.3206, 0.3675, 0.4852], ["H", "2i", 0.3127, 0.0757, 0.37], ["H", "2i", 0.4131, 0.5626, 0.6536], ["H", "2i", 0.3785, 0.9375, 0.2077], ["H", "2i", 0.439, 0.1516, 0.1852], ["H", "2i", 0.5142, 0.6169, 0.0395], ["O", "2i", 0.4033, 0.641, 0.1307], ["N", "2i", 0.3244, 0.4972, 0.1269]], "relaxed_in": "r²SCAN+rVV10", "starting_structure": "a measured one from the Crystallography Open Database"}, "values": {"filled_shells": {"C 2p": {"electrons_per_atom": 2.9, "centre_eV": -4.48, "lower_mark_eV": -8.0, "upper_mark_eV": -1.8}, "H 1s": {"electrons_per_atom": 0.7, "centre_eV": -4.76, "lower_mark_eV": -8.8, "upper_mark_eV": -2.3}, "O 2p": {"electrons_per_atom": 4.5, "centre_eV": -4.58, "lower_mark_eV": -8.7, "upper_mark_eV": -0.7}, "N 2p": {"electrons_per_atom": 3.2, "centre_eV": -4.44, "lower_mark_eV": -8.5, "upper_mark_eV": -0.5}}, "shares_within_0.3_eV_of_the_valence_band_top_percent": {"C 2p": 55, "O 2p": 20, "N 2p": 17, "H 1s": 7, "the rest": 1}, "shares_within_0.3_eV_of_the_conduction_band_bottom_percent": {"C 2p": 57, "N 2p": 27, "H 1s": 7, "O 2p": 5, "the rest": 4}, "shares_of_the_highest_filled_state_percent": {"C 2p": 53, "O 2p": 22, "N 2p": 17, "H 1s": 7, "the rest": 1}, "shares_of_the_lowest_empty_state_percent": {"C 2p": 57, "N 2p": 26, "H 1s": 8, "O 2p": 4, "the rest": 5}}, "ground_state": {"method": "r²SCAN+rVV10", "program": "our DFT code", "energy_above_hull_meV_per_atom": 164, "magnetic_order": "none"}, "notes_on_the_results": {"notes": ["The remaining notes are on the crystal's structure and ground state.", "Its volume ends 10% smaller than in the measured structure from which it began. The calculation leaves out thermal and zero-point expansion."]}, "run_times": {"this_property": ["Our DFT code, r²SCAN+rVV10 single point with density of states (58 atoms, 48 k-points, 448-point k-mesh for the density of states): 80 s on 16 vCPUs (AMD EPYC)."]}}